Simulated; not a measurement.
{"layers_of": "EtCp", "formula": "C7H9", "series": "Only the coverage changes.", "abbreviations": {"EtCp": "ethylcyclopentadienyl, C7H9"}, "face": "CoSi(100)", "about": "Part of a network of reactions for the thermal atomic layer deposition of CoSi on itself. The slab was cut from the crystal at rev-vdW-DF2's lattice (a = 4.419 Å), and is 7.5 Å thick, with its lowest 50% of atoms held and Co and Si outermost. In rev-vdW-DF2 it had the lowest surface energy, by only 1 to 3%, of 29 endings of 6 low-index faces that aren't polar, each in its smallest cell, at chemical potentials midway between those of the film's equilibria with its two neighbouring solids. In rev-vdW-DF2's tests of this slab with Cl, CO and an adatom, a finer k-mesh than the energies' moved an energy of adsorption by up to 0.008 eV (0.5%), a wider cell (where the site was the same) by 0.005 eV (0.3%), and more held layers by 0.01 eV (0.7%), where the percentages are of those energies' mean size. The clean slab has no moment in rev-vdW-DF2, but r²SCAN+rVV10 has a magnetic state that is 20 meV an atom lower, which isn't used.", "method": "Plane-wave PAW DFT in our DFT code. rev-vdW-DF2 made the structures and vibrations, from starts that learned potentials proposed, and r²SCAN+rVV10, optB88-vdW and RPBE are single points on those structures. optB88-vdW is close kin to rev-vdW-DF2, so their agreement shows little. RPBE has no dispersion, so it binds large fragments too weakly, to the slab and to each other. A star marks what is adsorbed. Energies are electronic, with no zero-point energy unless they say so. PET-MAD ran with D3 dispersion. The slab is Co64Si64, with its lowest 64 atoms held, in a cell of 1.56 nm² by 27.5 Å, with a dipole correction. Its k-mesh is 2×2 shifted for structures and 2×2 shifted for energies, which are extrapolated from a Gaussian smearing of 0.2 eV. Each energy had a search for lower electronic states. rev-vdW-DF2's also tested for a magnet, and the other methods have spin only where it found one. Each layer is the lowest that was found with every copy whole and touching the slab, and with no atom of the slab over about 1.8 Å from its site. It has to repeat with the cell, so an order that doesn't fit is missed. Copies may not come within bonding distance, of about 1.25 single bonds, except by metal, Si or B atoms, or as bare P. Nothing here tests a layer against breaking up, or against a compound of the film. The cell holds only a few copies, and some counts can't pack evenly in it. So where the binding jumps, and by how much, depends on the cell as well as on the ligand. ", "known_errors": ["Against 9 binding energies of H, O and small molecules on Ru, Rh and Ir, derived from measurements, the mean absolute error was 0.33 eV (29% of the mean size) in rev-vdW-DF2, 0.49 (43%) in r²SCAN+rVV10, 0.33 (29%) in optB88-vdW and 0.29 (25%) in RPBE. In rev-vdW-DF2, all of them were too strong. RPBE's error is mostly that of NH₃ and two alkanes, which it binds too weakly or not at all. In rev-vdW-DF2, 7 differences between them of over 0.2 eV (0.61 on average) were 25% off, and 100% had the right sign. So rev-vdW-DF2 missed our pass mark (0.2 eV and 25%, with differences under 50% off and 85% right in sign). Trends between faces are barely tested. No measured case had a halogen, a precursor or a large ligand, or was on Mo or a compound.", "Against the 7 densest layers seen in vacuum on Ru and Rh, the mean absolute error was 0.10 of a layer (17% of the mean size) in rev-vdW-DF2, 0.14 (23%) in r²SCAN+rVV10, 0.10 (17%) in optB88-vdW and 0.08 (14%) in RPBE. Ours end where one more molecule binds by under 30 kT, partly at assumed temperatures, and Cl's and Br's were 56% and 31% too dense in rev-vdW-DF2, though slow sticking may limit the measured ones. Against 2 measured falls of binding with coverage on Ru, the mean absolute error was 0.18 eV (41% of the mean size) in rev-vdW-DF2, 0.15 (34%) in r²SCAN+rVV10, 0.18 (40%) in optB88-vdW and 0.07 (16%) in RPBE. So rev-vdW-DF2 met our pass mark (20% in the layers, and 0.2 eV and 50% in the falls). No measured case was of a large ligand, or on Mo or a compound.", "For 42 random fragments and faces, a search twice as long from another seed differed by 0.010 eV a copy on average over 216 counts (4% of their mean change with coverage), and 0.24 at worst, where no atom of the slab had moved by over 0.8 Å. Where one had, it was 0.037 eV a copy on average over 69 counts (11% of their mean change with coverage), and 0.23 at worst.", "In 54 random cases with no spin in the narrower cells, VASP's r²SCAN+rVV10 gave the changes in a copy's mean energy with coverage within 0.011 eV of this program's on average (2.4% of their mean size), and 0.05 eV at worst."], "search": "At each count the learned potential PET-MAD began 64 to 128 relaxations, of ordered and random arrangements and of changes to the lowest. Another learned potential also ranked the lowest, with short anneals. DFT relaxed up to 5 of each count, and a lower one may exist.", "reaction": "7 CH4(g) → (EtCp)* + 9.5 H2(g)", "how_to_read": "A further copy's energy is the mean for those added since the row before. Structures have z from the clean slab's highest atom, and leave out H. Distances between copies leave out H.", "clean_face_in_rev-vdW-DF2": {"sides_Å": [[12.5, 0.0], [0.0, 12.5]], "repeats_of_its_smallest_cell": 8, "work_function_eV": 4.79, "highest_atoms_Å": "Si 10.94 6.82 -2.17; Si 4.69 6.82 -2.17; Si 7.82 3.70 -2.17; Si 10.94 0.57 -2.17; Si 1.57 3.70 -2.17; Si 4.69 0.57 -2.17; Si 7.82 9.95 -2.17; Si 1.57 9.95 -2.17; Co 8.74 7.79 -2.16; Co 2.49 7.79 -2.16; Co 5.61 4.66 -2.16; Co 8.73 1.54 -2.16; Co 11.86 4.66 -2.16; Co 2.49 1.54 -2.16; Co 5.61 10.91 -2.16; Co 11.86 10.91 -2.16; Co 7.86 5.62 -0.86; Co 1.61 5.62 -0.86; Co 4.73 2.49 -0.86; Co 7.86 11.87 -0.86; Co 10.98 2.49 -0.86; Co 1.61 11.87 -0.86; Co 4.73 8.74 -0.86; Co 10.98 8.74 -0.86; Si 9.98 4.67 -0.64; Si 3.73 4.67 -0.64; Si 6.86 1.55 -0.64; Si 9.98 10.92 -0.64; Si 0.61 1.55 -0.64; Si 3.73 10.92 -0.64; Si 6.86 7.80 -0.64; Si 0.61 7.80 -0.64; Si 9.47 7.20 0.00; Si 3.22 7.20 0.00; Si 6.35 4.07 0.00; Si 9.47 0.95 0.00; Si 0.10 4.07 0.00; Si 3.22 0.95 0.00; Si 6.35 10.32 0.00; Si 0.10 10.32 0.00; Co 11.59 6.20 -0.07; Co 5.34 6.20 -0.06; Co 8.46 3.08 -0.06; Co 11.59 12.45 -0.06; Co 2.21 3.08 -0.06; Co 5.34 12.45 -0.06; Co 8.46 9.32 -0.06; Co 2.21 9.32 -0.06"}, "layers": [{"copies": 1, "per_nm²": 0.6, "each_further_copy_eV": {"rev-vdW-DF2": 5.59, "r²SCAN+rVV10": 6.36, "optB88-vdW": 5.57, "RPBE": 7.87, "range": "2.30 eV, 36% of their mean size (0.79 eV without RPBE)", "signs": "agree"}, "in_rev-vdW-DF2": {"copies_by_their_bonds": {"C to 1 Co (×2); C to 1 Si": 1}, "bonds_to_the_slab_Å": {"C–Co": "2.11 to 2.21", "C–Si": "2.00"}, "mean_bader_charge_e": -0.59, "work_function_eV": 4.41, "largest_move_of_a_slab_atom_Å": 0.2, "structure_Å": "C 3.86 10.59 3.28; C 3.11 9.36 2.81; C 3.93 8.13 2.58; C 3.33 6.88 2.08; C 4.48 5.91 1.97; C 5.67 6.65 2.21; C 5.30 8.00 2.59"}}, {"copies": 2, "per_nm²": 1.3, "each_further_copy_eV": {"rev-vdW-DF2": 5.57, "r²SCAN+rVV10": 6.34, "optB88-vdW": 5.53, "RPBE": 7.89, "range": "2.36 eV, 37% of their mean size (0.81 eV without RPBE)", "signs": "agree"}, "mean_of_all_copies_eV": {"rev-vdW-DF2": 5.58, "r²SCAN+rVV10": 6.35, "optB88-vdW": 5.55, "RPBE": 7.88}, "in_rev-vdW-DF2": {"copies_by_their_bonds": {"C to 1 Co (×2); C to 1 Si": 2}, "bonds_to_the_slab_Å": {"C–Co": "2.11 to 2.20", "C–Si": "2.00"}, "to_the_nearest_other_copy_Å": "5.12", "mean_bader_charge_e": -0.63, "work_function_eV": 4.16, "largest_move_of_a_slab_atom_Å": 0.19, "structure_Å": "C 10.12 10.59 3.27; C 9.37 9.35 2.81; C 10.19 8.13 2.58; C 9.59 6.88 2.08; C 10.73 5.91 1.97; C 11.93 6.65 2.20; C 11.55 8.00 2.58; C 3.87 4.35 3.27; C 3.12 3.11 2.81; C 3.94 1.88 2.58; C 3.34 0.63 2.08; C 4.48 -0.34 1.97; C 5.68 0.40 2.20; C 5.30 1.75 2.58"}}, {"copies": 3, "per_nm²": 1.9, "each_further_copy_eV": {"rev-vdW-DF2": 5.83, "r²SCAN+rVV10": 6.62, "optB88-vdW": 5.73, "RPBE": 8.43, "range": "2.70 eV, 41% of their mean size (0.89 eV without RPBE)", "signs": "agree"}, "mean_of_all_copies_eV": {"rev-vdW-DF2": 5.66, "r²SCAN+rVV10": 6.44, "optB88-vdW": 5.61, "RPBE": 8.06}, "in_rev-vdW-DF2": {"copies_by_their_bonds": {"C to 1 Co (×2); C to 1 Si": 3}, "bonds_to_the_slab_Å": {"C–Co": "2.10 to 2.26", "C–Si": "2.00"}, "to_the_nearest_other_copy_Å": "3.43 to 3.89", "mean_bader_charge_e": -0.65, "work_function_eV": 4.06, "largest_move_of_a_slab_atom_Å": 0.2, "structure_Å": "C 2.38 9.51 4.07; C 3.18 9.51 2.76; C 3.97 8.26 2.53; C 3.36 7.00 2.08; C 4.50 6.03 1.97; C 5.69 6.76 2.17; C 5.34 8.12 2.53; C 6.49 1.21 3.31; C 5.23 0.51 2.82; C 4.02 1.36 2.65; C 2.78 0.85 2.05; C 1.86 2.04 1.96; C 2.63 3.18 2.32; C 3.94 2.72 2.75; C 10.15 10.59 3.28; C 9.38 9.36 2.82; C 10.19 8.13 2.58; C 9.58 6.88 2.08; C 10.72 5.91 1.96; C 11.92 6.64 2.19; C 11.55 7.99 2.58"}}, {"copies": 4, "per_nm²": 2.6, "each_further_copy_eV": {"rev-vdW-DF2": 6.0, "r²SCAN+rVV10": 6.86, "optB88-vdW": 5.87, "RPBE": 8.3, "range": "2.43 eV, 36% of their mean size (0.99 eV without RPBE)", "signs": "agree"}, "mean_of_all_copies_eV": {"rev-vdW-DF2": 5.75, "r²SCAN+rVV10": 6.55, "optB88-vdW": 5.67, "RPBE": 8.12}, "in_rev-vdW-DF2": {"copies_by_their_bonds": {"C to 1 Co (×2); C to 1 Si": 4}, "bonds_to_the_slab_Å": {"C–Co": "2.08 to 2.21", "C–Si": "2.03"}, "to_the_nearest_other_copy_Å": "3.60", "mean_bader_charge_e": -0.63, "work_function_eV": 4.0, "largest_move_of_a_slab_atom_Å": 0.17, "structure_Å": "C 8.30 2.49 4.31; C 9.19 2.87 3.11; C 10.09 1.77 2.68; C 9.59 0.51 2.10; C 10.80 -0.36 1.93; C 11.93 0.46 2.17; C 11.46 1.76 2.63; C 2.06 8.74 4.31; C 2.94 9.12 3.12; C 3.84 8.01 2.68; C 5.21 8.00 2.63; C 5.68 6.71 2.17; C 4.55 5.89 1.93; C 3.34 6.76 2.10; C 8.30 8.74 4.31; C 9.19 9.12 3.12; C 10.09 8.01 2.68; C 9.59 6.76 2.10; C 10.80 5.89 1.93; C 11.93 6.71 2.17; C 11.46 8.00 2.63; C 2.05 2.49 4.31; C 2.94 2.87 3.11; C 3.84 1.76 2.68; C 3.34 0.51 2.10; C 4.55 -0.36 1.93; C 5.68 0.46 2.17; C 5.21 1.76 2.63"}}, {"copies": 5, "per_nm²": 3.2, "each_further_copy_eV": {"rev-vdW-DF2": 8.21, "r²SCAN+rVV10": 9.15, "optB88-vdW": 7.95, "RPBE": 10.47, "range": "2.52 eV, 28% of their mean size (1.20 eV without RPBE)", "signs": "agree"}, "mean_of_all_copies_eV": {"rev-vdW-DF2": 6.24, "r²SCAN+rVV10": 7.07, "optB88-vdW": 6.13, "RPBE": 8.59}, "in_rev-vdW-DF2": {"copies_by_their_bonds": {"C to 1 Co (×2); C to 1 Si": 3, "C to 1 Co": 1, "C to 1 Co; C to 1 Si": 1}, "bonds_to_the_slab_Å": {"C–Co": "2.08 to 2.19", "C–Si": "2.01 to 2.05"}, "to_the_nearest_other_copy_Å": "3.16 to 3.49", "mean_bader_charge_e": -0.55, "work_function_eV": 4.12, "largest_move_of_a_slab_atom_Å": 0.23, "structure_Å": "C -1.12 10.57 5.19; C 0.32 11.04 5.04; C 1.12 10.30 3.99; C 0.67 9.61 2.88; C 1.81 8.96 2.21; C 2.96 9.32 3.03; C 2.55 10.14 4.05; C 1.59 6.76 5.35; C 2.01 5.98 4.10; C 0.84 5.53 3.26; C 0.61 4.25 2.77; C -0.59 4.24 1.98; C -1.17 5.59 2.11; C -0.27 6.34 2.88; C 2.59 2.14 4.77; C 3.60 2.58 3.71; C 4.17 1.43 2.95; C 3.38 0.48 2.14; C 4.37 -0.62 1.82; C 5.65 -0.19 2.23; C 5.49 1.06 2.94; C 8.73 7.77 3.96; C 7.55 7.92 3.01; C 6.85 6.66 2.63; C 5.48 6.65 2.13; C 5.08 5.31 1.94; C 6.26 4.43 2.19; C 7.30 5.36 2.67; C 9.87 3.34 4.58; C 9.24 2.56 3.42; C 10.05 1.42 2.90; C 9.46 0.35 2.08; C 10.59 -0.62 1.84; C 11.79 0.03 2.27; C 11.41 1.25 2.95"}}, {"copies": 6, "per_nm²": 3.8, "each_further_copy_eV": {"rev-vdW-DF2": 7.03, "r²SCAN+rVV10": 7.89, "optB88-vdW": 6.87, "RPBE": 9.19, "range": "2.32 eV, 30% of their mean size (1.02 eV without RPBE)", "signs": "agree"}, "mean_of_all_copies_eV": {"rev-vdW-DF2": 6.37, "r²SCAN+rVV10": 7.2, "optB88-vdW": 6.25, "RPBE": 8.69}, "in_rev-vdW-DF2": {"copies_by_their_bonds": {"C to 1 Co; C to 1 Si": 4, "C to 1 Co (×2); C to 1 Si": 1, "C to 1 Co": 1}, "bonds_to_the_slab_Å": {"C–Co": "2.06 to 2.30", "C–Si": "1.99 to 2.04"}, "to_the_nearest_other_copy_Å": "3.10 to 3.34", "mean_bader_charge_e": -0.55, "work_function_eV": 3.93, "largest_move_of_a_slab_atom_Å": 0.2, "structure_Å": "C 2.58 3.86 5.55; C 3.56 3.89 4.36; C 3.10 2.98 3.27; C 1.91 3.17 2.46; C 1.59 1.95 1.82; C 2.73 1.00 2.06; C 3.59 1.72 3.01; C 6.78 12.76 4.59; C 6.17 12.04 3.38; C 6.98 10.90 2.86; C 6.40 9.83 2.05; C 7.53 8.86 1.82; C 8.72 9.52 2.24; C 8.34 10.73 2.92; C 2.01 12.01 5.72; C 0.94 12.29 4.66; C 0.83 11.23 3.60; C -0.33 10.81 2.98; C -0.03 9.76 2.03; C 1.41 9.52 2.16; C 1.91 10.43 3.09; C 10.61 2.81 5.95; C 11.00 3.16 4.51; C 10.02 2.62 3.51; C 8.78 3.22 3.15; C 8.11 2.43 2.20; C 8.96 1.22 1.98; C 10.11 1.41 2.84; C 6.40 6.67 5.47; C 6.00 7.72 4.43; C 5.17 7.13 3.33; C 3.83 7.39 3.11; C 3.29 6.49 2.09; C 4.42 5.53 1.81; C 5.57 6.04 2.46; C 11.89 7.15 6.29; C 12.00 7.88 4.94; C 11.36 7.10 3.83; C 9.94 7.01 3.58; C 9.72 6.17 2.51; C 11.02 5.63 2.06; C 11.99 6.27 2.92"}}, {"copies": 8, "per_nm²": 5.1, "each_further_copy_eV": {"rev-vdW-DF2": 8.99, "r²SCAN+rVV10": 10.01, "optB88-vdW": 8.47, "RPBE": 11.18, "range": "2.71 eV, 28% of their mean size (1.54 eV without RPBE)", "signs": "agree"}, "mean_of_all_copies_eV": {"rev-vdW-DF2": 7.03, "r²SCAN+rVV10": 7.91, "optB88-vdW": 6.81, "RPBE": 9.31}, "in_rev-vdW-DF2": {"copies_by_their_bonds": {"C to 1 Si": 8}, "bonds_to_the_slab_Å": {"C–Si": "1.97 to 1.99"}, "to_the_nearest_other_copy_Å": "2.96 to 3.02", "mean_bader_charge_e": -0.56, "work_function_eV": 4.05, "largest_move_of_a_slab_atom_Å": 0.23, "structure_Å": "C 3.17 1.14 6.73; C 3.53 2.02 5.52; C 3.01 1.50 4.22; C 1.61 1.35 3.88; C 1.50 0.80 2.64; C 2.86 0.55 2.10; C 3.76 1.06 3.16; C 8.93 7.75 6.74; C 9.42 8.51 5.51; C 9.03 7.90 4.20; C 7.65 7.69 3.78; C 7.64 7.08 2.56; C 9.04 6.84 2.12; C 9.85 7.42 3.22; C 3.22 7.36 6.72; C 3.47 8.28 5.52; C 2.96 7.74 4.22; C 1.56 7.55 3.89; C 1.46 7.00 2.65; C 2.83 6.79 2.10; C 3.71 7.31 3.16; C 9.53 1.18 6.70; C 9.85 2.11 5.53; C 9.33 1.60 4.22; C 7.92 1.48 3.88; C 7.80 0.90 2.65; C 9.15 0.60 2.12; C 10.06 1.12 3.17; C 12.62 10.38 6.70; C 12.98 11.31 5.54; C 12.45 10.85 4.22; C 11.04 10.81 3.86; C 10.90 10.26 2.63; C 12.24 9.90 2.10; C 13.17 10.34 3.17; C 6.31 4.27 6.71; C 6.61 5.19 5.52; C 6.11 4.67 4.21; C 4.71 4.54 3.84; C 4.61 3.97 2.61; C 5.98 3.69 2.10; C 6.86 4.20 3.17; C 12.11 5.69 6.48; C 13.04 4.87 5.57; C 12.47 4.55 4.22; C 11.06 4.59 3.86; C 10.90 4.09 2.60; C 12.23 3.69 2.07; C 13.17 4.06 3.15; C 6.12 10.68 6.72; C 6.50 11.54 5.51; C 6.05 10.97 4.20; C 6.83 10.52 3.18; C 5.97 9.97 2.10; C 4.59 10.20 2.60; C 4.65 10.78 3.83"}}], "denser_layers": "With 9 copies PET-MAD's relaxations left no such layer: two copies came within bonding distance (32 starts). DFT didn't try that count. So the last row is where the search ended, and a real layer may saturate before or after it.", "unevenness": "In rev-vdW-DF2 these counts lie above patches of a thinner and a denser layer: 5 (0.59 eV a cell). Either the copies gather into islands, or the cell or the search missed a lower arrangement.", "lower_structures": ["In rev-vdW-DF2, with 8 in the cell, a start in which two copies came within bonding distance ended 1.50 eV a cell lower, so that layer is at best metastable."], "whether_the_methods_agree_on_further_copies": {"margin_eV": 0.05, "on_each_member's_sign": {"agree": 7, "disagree": 0}, "on_each_pair's_order": {"agree": 19, "disagree": 1, "too_close_to_tell": 1}}, "run_times": ["a search for a fragment's layers with the learned potential PET-MAD (288 atoms): 15,707 s on 16 vCPUs (AMD EPYC).", "anneals by molecular dynamics, and relaxations with a learned potential, and not DFT, 7 runs (144 to 256 atoms): 113 to 163 s each on one shared H100.", "relaxations with a learned potential, and not DFT, 7 runs (144 to 256 atoms): 2 to 6 s each on one shared H100.", "rev-vdW-DF2 relaxation of a slab in our DFT code, 31 runs (128 to 256 atoms): 64 to 1,370 s each on 16 vCPUs (AMD EPYC).", "rev-vdW-DF2 single point on a slab in our DFT code, with a search for lower electronic states, 9 runs (128 to 256 atoms): 39 to 4,141 s each on 16 vCPUs (AMD EPYC, Intel Xeon).", "r²SCAN+rVV10 single point on a slab in our DFT code, with a search for lower electronic states, 8 runs (128 to 256 atoms): 226 to 488 s each on 16 vCPUs (AMD EPYC).", "optB88-vdW single point on a slab in our DFT code, with a search for lower electronic states, 8 runs (128 to 256 atoms): 64 to 140 s each on 16 vCPUs (AMD EPYC).", "RPBE single point on a slab in our DFT code, with a search for lower electronic states, 8 runs (128 to 256 atoms): 42 to 84 s each on 16 vCPUs (AMD EPYC)."]}